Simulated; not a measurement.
{"formula": "Ba2SrTeO6", "space_group": "R-3", "property": "phonon spectrum", "method": {"name": "harmonic phonons by finite displacements in r²SCAN", "program": "The DFT code for the forces and phonopy 4.13 for the interpolation, with our own scripts for the force constants and sums", "known_error": "In our tests of r²SCAN on insulators without moments, the highest optical frequency at Γ, without any longitudinal shift, was typically 1.3% from the measured one (91 crystals) and the entropy at 298 K 1.2% (62), with nine in ten within about 6 and 4%, but one soft polar mode was 30% too low."}, "notes": ["The force constants are from frozen waves at 4 distinct wavevectors, on a superlattice that is at least 12 Å across.", "The LO–TO splitting is from Born charges and ε∞ found by perturbation theory with r²SCAN.", "The sums over the modes are given whether or not the crystal survives to each temperature, and leave out anharmonicity and thermal expansion.", "An instability between the calculated wavevectors could be missed, as could a weak one to a uniform strain.", "The Debye temperature is that of a Debye spectrum with the same mean frequency, and can lie far from the usual one, which rests on the sound waves.", "Wavevectors q are in the reciprocal axes of the conventional cell.", "The values leave out spin–orbit coupling.", "The remaining notes are on the crystal's structure and ground state.", "The gap in r²SCAN is typically 20 to 30% too narrow, by our tests."], "caution": "Some of these results are doubtful; see the notes after them.", "structure": {"cell": {"a": 6.113, "c": 14.745}, "sites": [["Ba", "6c", 0, 0, 0.2516], ["Sr", "3a", 0, 0, 0], ["Te", "3b", 0, 0, 0.5], ["O", "18f", 0.0399, 0.4721, 0.2422]], "relaxed_in": "r²SCAN", "starting_structure": "a calculated one from the Materials Project"}, "values": {"has_imaginary_modes": false, "highest_frequency_cm-1": 727, "optical_frequencies_at_gamma_cm-1": [35, 35, 90, 96, 108, 108, 114, 114, 145, 185, 193, 193, 248, 248, 286, 363, 372, 372, 382, 396, 396, 595, 595, 631, 636, 636, 727], "frequencies_at_zone_boundary_cm-1": {"q = (1/2, 0, 1/2)": [52, 65, 74, 74, 77, 87, 91, 113, 121, 137, 161, 170, 179, 185, 192, 245, 271, 289, 369, 375, 378, 389, 428, 447, 588, 595, 635, 637, 719, 721], "q = (0, 1/2, 1)": [52, 69, 72, 76, 82, 90, 102, 105, 122, 133, 136, 179, 186, 188, 197, 262, 269, 287, 370, 382, 382, 390, 427, 454, 596, 632, 635, 641, 680, 721], "q = (0, 0, 3/2)": [73, 73, 84, 85, 85, 86, 111, 111, 138, 138, 147, 165, 183, 183, 192, 270, 270, 281, 379, 379, 388, 388, 415, 430, 593, 593, 636, 636, 720, 720]}, "dispersion_cm-1": {"(ζ, 0, 0)": {"ζ = 0": [0, 0, 0, 35, 35, 90, 95, 108, 108, 114, 139, 145, 185, 193, 235, 248, 250, 286, 363, 372, 382, 396, 396, 451, 595, 595, 631, 636, 712, 727], "ζ = 3/4*": [61, 66, 77, 79, 85, 90, 105, 110, 117, 137, 150, 164, 182, 190, 196, 258, 272, 285, 368, 376, 385, 391, 423, 440, 594, 602, 631, 640, 709, 722], "ζ = 3/2": [52, 69, 72, 76, 82, 90, 102, 105, 122, 133, 136, 179, 186, 188, 197, 262, 269, 287, 370, 382, 382, 390, 427, 454, 596, 632, 635, 641, 680, 721]}, "(ζ, ζ, 0)": {"ζ = 0": [0, 0, 0, 35, 35, 90, 95, 108, 108, 114, 139, 145, 185, 193, 235, 248, 250, 286, 363, 372, 382, 396, 396, 451, 595, 595, 631, 636, 712, 727], "ζ = 1/3*": [56, 67, 69, 76, 81, 92, 107, 115, 118, 131, 150, 172, 179, 190, 193, 258, 269, 290, 373, 374, 379, 390, 439, 442, 592, 614, 635, 637, 703, 721], "ζ = 1/2": [52, 69, 72, 76, 82, 90, 102, 105, 122, 133, 136, 179, 186, 188, 197, 262, 269, 287, 370, 382, 382, 390, 427, 454, 596, 632, 635, 641, 680, 721]}, "(0, 0, ζ)": {"ζ = 0": [0, 0, 0, 35, 35, 90, 108, 108, 114, 114, 133, 145, 193, 193, 230, 248, 248, 286, 372, 372, 382, 396, 396, 435, 595, 595, 636, 636, 708, 727], "ζ = 3/4*": [47, 47, 76, 76, 81, 86, 105, 105, 123, 124, 124, 153, 190, 190, 217, 259, 259, 283, 373, 373, 395, 395, 396, 435, 594, 594, 636, 636, 711, 727], "ζ = 3/2": [73, 73, 84, 85, 85, 86, 111, 111, 138, 138, 147, 165, 183, 183, 192, 270, 270, 281, 379, 379, 388, 388, 415, 430, 593, 593, 636, 636, 720, 720]}}, "density_of_states": {"bin_width_cm-1": 40, "percent_of_modes": [1, 12, 16, 8, 12, 1, 7, 3, 0, 13, 4, 3, 0, 0, 4, 9, 0, 4, 3]}, "mean_frequency_cm-1": 296, "mean_frequency_by_element_cm-1": {"Ba": 91, "Sr": 173, "Te": 260, "O": 390}, "debye_temperature_of_the_mean_frequency_K": 567, "widest_gap_cm-1": 134, "branch_groups": [{"branches": 15, "range_cm-1": [0, 235], "kinetic_energy_percent": {"Ba": 40, "O": 29, "Sr": 19, "Te": 12}}, {"branches": 2, "range_cm-1": [245, 274], "kinetic_energy_percent": {"O": 97}}, {"branches": 1, "range_cm-1": [281, 290], "kinetic_energy_percent": {"O": 96}}, {"branches": 6, "range_cm-1": [363, 454], "kinetic_energy_percent": {"O": 84, "Te": 15}}, {"branches": 4, "range_cm-1": [588, 641], "kinetic_energy_percent": {"O": 95}}, {"branches": 2, "range_cm-1": [680, 727], "kinetic_energy_percent": {"O": 95}}], "zero_point_energy_meV_per_atom": 55.0, "vibrational_free_energy_meV_per_atom": {"50 K": 55, "100 K": 51, "200 K": 37, "298 K": 14, "600 K": -94, "1000 K": -295}, "vibrational_entropy_J_per_K_mol_atoms": {"50 K": 3.1, "100 K": 8.9, "200 K": 18.7, "298 K": 26.2, "600 K": 41.7, "1000 K": 53.9}, "isochoric_heat_capacity_J_per_K_mol_atoms": {"50 K": 5.8, "100 K": 11.1, "200 K": 17.2, "298 K": 20.3, "600 K": 23.5, "1000 K": 24.4}, "isochoric_specific_heat_at_298_K_J_per_g_K": 0.346, "mean_on_site_force_constant_N_per_m": {"Ba": 84, "Sr": 174, "Te": 738, "O": 184}, "rms_displacement_along_one_axis_at_298_K_Å": null, "rms_displacement_along_one_axis_at_0_K_Å": null, "rms_displacement_by_axis_at_298_K_Å": null}, "ground_state": {"method": "r²SCAN", "program": "dft", "energy_above_hull_meV_per_atom": 0, "magnetic_order": "none"}, "notes_on_the_results": {"notes": ["No mode is imaginary at the wavevectors that were calculated. Between them the interpolation dips to 9i cm⁻¹ in a few modes, which is probably its own error.", "The optical frequencies at Γ are without the shift of the longitudinal modes, which takes none above the highest.", "The zone's boundary is listed only where a wave doubles the cell. The softest mode there has 58% of its kinetic energy on Ba, 31% on O and 12% on Sr, and moves the atoms mostly perpendicular to c. O moves furthest.", "The displacements are unsettled and may be far off, and the sums at 50 to 200 K are less sure than the rest, since they rest on the longest waves, which the interpolation makes too soft.", "The dispersion's lines are in the reciprocal axes of the conventional cell, and run from Γ up to the wave that doubles the primitive cell. A point with * is interpolated, which is least sure for the lowest branches, and can make a real mode imaginary. At ζ = 0 the longitudinal modes have their shift for that direction. Here the interpolation may well make the lowest modes too soft."]}, "run_times": {"this_property": ["r²SCAN single point, 51 runs: from 7 s (10 atoms, 4×4×4 k-mesh) to 35 s (20 atoms, 32 k-points) on 4 vCPUs (AMD EPYC), summing to 17 min.", "r²SCAN DFPT permittivity and Born charges with their ground state (10 atoms, 4×4×4 k-mesh, further k-points of its own for the field's response): 9 s on 16 vCPUs (AMD EPYC).", "phonopy, phonon spectrum and thermal properties from given force constants (10 atoms): 3 s on 4 vCPUs (AMD EPYC).", "phonopy, phonon density of states from given force constants (10 atoms): 2 s on 4 vCPUs (AMD EPYC).", "phonopy, phonon dispersion from given force constants (10 atoms): 2 s on 4 vCPUs (AMD EPYC).", "Together these used 70 vCPU-minutes."]}}